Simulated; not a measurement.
{"material": "amorphous Si₈₉B₆Ca₅ oxynitride with 68% N", "nominal_atomic_percent": {"B": 2.47, "Ca": 2.06, "N": 40.05, "O": 18.85, "Si": 36.58}, "how_its_cells_were_made": "The learned potential PET-MAD-S 1.6 cooled 6 melts of about 101 atoms (starting temperature 4000 to 4400 K) at 110 to 120 K/ps, with its pressure corrected to DFT's, to 45% of their starting temperature, and then to 300 K in a few ps. VASP, in r²SCAN+rVV10 without spin, then relaxed each glass's atoms and volume at 0 K. Springs kept the hot anions from pairing. So fast a quench leaves more disorder than a real glass has, and the composition may really crystallise or unmix.", "cell": "Number 5 of 6. One cell's values scatter about the glass's.", "atoms_in_the_cell": {"B": 2, "Ca": 2, "N": 40, "O": 19, "Si": 37}, "structure": {"method": "A learned potential's quench, last relaxed in r²SCAN+rVV10 by our DFT code.", "cubic_cell_side_angstrom": 10.76, "positions_angstrom": {"B": [[1.52, 5.58, 3.81], [10.71, 8.84, 6.93]], "Ca": [[10.37, 10.38, 1.86], [5.3, 9.57, 7.76]], "N": [[0.81, 2.95, 6.76], [1.83, 4.79, 5.01], [6.91, 10.54, 3.66], [2.15, 4.75, 2.76], [7.83, 1.96, 10.31], [5.54, 5.47, 10.04], [8.77, 6.3, 2.77], [6.34, 2.18, 2.12], [3.9, 9.64, 9.9], [9.5, 3.52, 2.52], [6.24, 2.29, 7.61], [3.28, 9.82, 4.5], [10.35, 0.58, 10.27], [0.89, 8.87, 5.82], [10.32, 10.06, 7.67], [2.81, 4.54, 10.27], [3.39, 7.02, 9.03], [5.56, 2.77, 10.16], [9.38, 9.04, 4.18], [6.73, 2.32, 4.85], [6.76, 4.68, 6.57], [3.6, 2.14, 3.74], [7.2, 4.9, 3.91], [8.93, 1.13, 3.53], [5.87, 7.24, 7.59], [5.05, 0.45, 5.94], [4.06, 3.55, 1.36], [9.32, 8.73, 9.8], [7.93, 0.18, 6.16], [2.35, 0.73, 6.02], [0.57, 6.7, 3.66], [7.36, 4.49, 1.04], [5.27, 9.11, 1.65], [6.47, 7.8, 3.41], [10.23, 7.82, 1.1], [1.12, 8.8, 9.57], [4.32, 4.74, 8.02], [10.16, 4.93, 7.02], [9.29, 2.01, 7.98], [0.84, 2.35, 4.09]], "O": [[10.21, 7.62, 7.21], [3.47, 7.61, 3.01], [9.99, 3.34, 10.4], [2.95, 9.2, 7.44], [2.72, 9.72, 1.61], [8.04, 9.41, 1.51], [7.46, 7.15, 0.3], [7.85, 6.92, 5.59], [1.07, 9.15, 3.22], [5.31, 6.23, 1.69], [6.5, 0.08, 8.98], [1.76, 5.46, 7.67], [9.12, 3.29, 5.33], [10.34, 0.91, 5.73], [0.03, 5.34, 1.2], [4.29, 0.83, 1.25], [1.22, 3.0, 1.18], [10.59, 6.29, 9.44], [8.22, 6.24, 8.19]], "Si": [[9.89, 2.51, 3.87], [7.34, 3.85, 5.19], [10.53, 3.73, 1.1], [6.48, 5.9, 0.58], [7.59, 6.65, 4.0], [8.45, 10.39, 4.52], [8.2, 4.69, 2.52], [9.89, 3.26, 6.97], [4.51, 4.05, 10.49], [1.02, 1.65, 5.7], [6.49, 1.62, 9.21], [2.34, 9.74, 6.01], [4.54, 2.14, 2.17], [5.02, 7.6, 2.47], [9.37, 0.54, 7.02], [10.48, 9.95, 9.36], [2.8, 8.69, 9.09], [9.81, 6.27, 7.99], [10.35, 6.55, 2.23], [2.24, 3.4, 3.88], [2.84, 5.41, 8.81], [1.06, 4.61, 6.51], [7.14, 6.38, 6.97], [6.72, 9.31, 2.55], [6.87, 2.87, 0.6], [6.47, 1.23, 6.18], [0.16, 8.37, 4.34], [2.72, 9.08, 3.09], [4.98, 6.4, 8.69], [2.46, 4.1, 1.18], [4.09, 10.04, 0.74], [5.64, 3.85, 7.53], [10.71, 7.72, 10.19], [8.6, 8.28, 0.48], [9.44, 1.9, 9.78], [3.75, 0.73, 4.95], [7.18, 1.45, 3.39]]}}, "density": {"method": "The volume that VASP's r²SCAN+rVV10 gave after the learned potential's quench.", "known_error": "It was 4% from the measured density (root mean square) in 45 oxide glasses and dense films.", "g_per_cm3": 2.67}, "thermal_conductivity": {"method": "Calculated by the harmonic theory of Allen and Feldman, in r²SCAN+rVV10 without spin, by our plane-wave PAW DFT code. That relaxed the cell's atoms again at its volume, to 0.003 eV/Å, and found its force constants by perturbation theory, at 500 eV and Γ. They were interpolated to 4×4×4 wavevectors, with the long-ranged forces of the Born charges. A mode's diffusivity sums its couplings to the others by the heat flux, and we gave that sum's delta function a Gaussian's standard deviation of 1.7 meV, which is four spacings of the lower half of the modes. The modes have Bose–Einstein statistics, and the structure is frozen at every temperature. Anharmonicity, the long free paths of sound waves, any electrons' heat and a film's interfaces are left out.", "known_error": "It usually reads low, and it failed its check on films. For about 55 bulk oxide glasses at room temperature, it gave a median 0.8 of the measured value, and 0.65 to 1.1 for eight in ten. About a quarter of those were measured as diffusivities, which we multiplied by our own heat capacities. For 19 oxide and nitride films the median was 0.8 too, but that range was 0.5 to 1.6, and it predicted the changes between one laboratory's films no better than assuming none. In–Zn and In–Ga–Zn oxides read 0.45 to 0.75, and no oxide of Hf or Zr could be checked. Other temperatures are nearly unchecked, and the cold values can be much lower still, as Si₃N₄'s was at 100 K.", "cautions": ["Some of these results are doubtful; see the notes after them."], "at_300_k_w_per_m_k": 1.1, "along_x_y_and_z_at_300_k_w_per_m_k": [1.07, 1.08, 1.15], "by_temperature_w_per_m_k": {"100 K": 0.435, "150 K": 0.678, "200 K": 0.862, "250 K": 0.999, "300 K": 1.1, "400 K": 1.25, "500 K": 1.34, "600 K": 1.39}, "notes_on_the_results": {"cautions": ["In this cell, halving or doubling the Gaussian changes the value at 100 K by 11%."]}}, "dielectric_response": {"method": "Perturbation theory in r²SCAN+rVV10 by our DFT code, on a shifted 2×2×2 mesh, with the ions' part from the harmonic modes at Γ. One soft mode can dominate that part in a cell.", "known_error": "These weren't themselves checked against measurements. In 356 oxide cells both constants were a median 2% above those of a method in VASP, whose static constant erred by about 25% against measured oxides. That one was 1.6 to 1.8 times too high for five of nine films with much La or Zr, and only 0.4 to 0.6 of the four highest measured constants, those of Nb₂O₅, SrTa₂O₆, LaLuO₃ and a bismuth borate.", "electronic_dielectric_constant": 3.32, "static_dielectric_constant": 6.73, "mean_born_charges_e": {"B": 2.2, "Ca": 2.44, "N": -2.25, "O": -1.94, "Si": 3.18}}, "run_times": ["r²SCAN+rVV10 relaxation, perturbation theory with a field and Allen–Feldman sums in our DFT code (100 atoms): 361 s on 16 vCPUs (AMD EPYC)."]}